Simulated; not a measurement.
{"formula": "SrBiO(BO3)", "space_group": "C2/m", "property": "band gap", "method": {"name": "HSE06, without phonons or spin–orbit coupling, but for the values that name the coupling", "program": "dft", "known_error": "In our tests on 150 semiconductors to which it gave 1 to 4 eV, HSE06 missed the measured gap by 0.3 eV on average, and was up to about 1 eV too narrow in ionic ones."}, "notes": ["HSE06's band edges were sought on its k-mesh, at points where the ground state's bands lie at or near their edges, and where its own levels pointed to a narrower gap. So a place that symmetry doesn't fix is usually taken from those bands, and is only rough.", "The change that spin–orbit coupling makes to the gap is from HSE06 made self-consistent with it.", "In our tests on 16 gaps under 4 eV, HSE06 with the coupling was 0.2 eV narrower than measured on average, and it can be 1 eV narrower in an ionic crystal.", "Coordinates of k are in the reciprocal axes of the conventional cell."], "structure": {"cell": {"a": 12.425, "b": 5.104, "c": 6.353, "beta": 102.28}, "sites": [["Sr", "4i", 0.1778, 0, 0.213], ["Bi", "4i", 0.4547, 0, 0.2378], ["B", "4i", 0.1146, 0, 0.6701], ["O", "4i", 0.0452, 0, 0.8139], ["O", "4i", 0.3381, 0, 0.9602], ["O", "8j", 0.1454, 0.234, 0.5947]], "relaxed_in": "r²SCAN", "starting_structure": "a calculated one from the Open Quantum Materials Database"}, "values": {"band_gap_eV": 3.99, "gap_type": "indirect", "valence_top_at": "zone-boundary point k = (0.5, 0.5, 0)", "conduction_bottom_at": "zone-boundary point k = (1, 0, 0)", "least_direct_gap_eV": 4.44, "least_direct_gap_at": "near k = (1, 0.13, 0)", "band_gap_with_spin_orbit_eV": 3.87, "least_direct_gap_with_spin_orbit_eV": 4.3}, "ground_state": {"method": "r²SCAN", "program": "dft", "energy_above_hull_meV_per_atom": 51, "band_gap_eV": 3.31, "band_gap_with_spin_orbit_eV": 3.17, "magnetic_order": "none"}, "notes_on_the_results": {"notes": ["The remaining notes are on the crystal's structure and ground state.", "The crystal lies 51 meV per atom above another structure of this formula, one built by analogy with a form of PbBiBO₄, in space group P2_1/c."]}, "run_times": {"this_property": ["HSE06 single point with band energies, 2 runs (14 atoms, 30 k-points): 12 s (bands at 3 k-points) and 13 s (bands at 5 k-points) on 16 vCPUs (AMD EPYC).", "HSE06+SOC single point with band energies (14 atoms, 30 k-points, bands at 3 k-points): 84 s on 16 vCPUs (AMD EPYC).", "Together these used 29 vCPU-minutes."]}}